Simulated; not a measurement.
{"formula": "Sc2HfZrO", "space_group": "P4/mmm", "property": "optical response and colour of a metal", "method": {"name": "r²SCAN", "program": "dft", "known_error": "In our tests on 21 metals, its reflectance near 633 nm missed the measured one by 4 percentage points in the median, but by 19 to 28 in copper, TiN and AuAl₂, and in an earlier test by 38 in VN."}, "notes": ["The spectrum is that of independent particles, without local fields or spin–orbit coupling. The free electrons' damping isn't calculated, but taken as 0.1 eV. The transitions between bands are smeared by 0.1 eV, and their lifetimes, which would smooth peaks and dips, are left out.", "A reflectance is a flat surface's at normal incidence, and the colour is that of its mirror reflection in daylight. They and ε are means over polarisations. The film is free-standing and has that mean ε, and the sunlight is AM1.5G. The sphere is far smaller than the wavelength, and a value for a range is a mean over photon energy. The dip is the lowest clear local minimum from 390 to 750 nm, and its place is only rough.", "These are the figures of the magnetic order that is given, and can change much with that order. The plasma energy and colour can be far off if the moments are false.", "The lowest plasmon is taken as the first energy at which ε₁ rises through zero with an ε₂ under 2, or under 5 if that zero is sharp. The strongest peak of energy loss can lie far higher."], "caution": "The crystal's structure or ground state is in some doubt; see the notes after the results.", "structure": {"cell": {"a": 4.399, "c": 4.735}, "sites": [["Sc", "2e", 0, 0.5, 0.5], ["Hf", "1a", 0, 0, 0], ["Zr", "1c", 0.5, 0.5, 0], ["O", "1d", 0.5, 0.5, 0.5]], "relaxed_in": "r²SCAN", "starting_structure": "a calculated one from the Alexandria database"}, "values": {"unscreened_plasma_energy_of_free_electrons_eV": 2.54, "least_unscreened_plasma_energy_over_polarisations_eV": 2.43, "polarisation_of_plasmon_and_onset": "along c", "lowest_plasmon_eV": 7.46, "interband_onset_eV": null, "reflectance_percent": {"450 nm": 51, "550 nm": 55, "633 nm": 57, "650 nm": 58}, "permittivity_at_633_nm": {"ε1": -4.1, "ε2": 19}, "dip_in_reflectance": {"wavelength_nm": 420, "reflectance_percent": 50}, "interband_ε2": {"0.5 eV": 89, "0.75 eV": 43, "1 eV": 30, "1.25 eV": 24, "1.5 eV": 27, "2 eV": 18, "3 eV": 12, "5 eV": 6.7}, "plasmonic_quality_−ε1/ε2_at_633_nm": 0.22, "colour_CIELAB": {"L*": 79, "a*": 0, "b*": 4, "C*": 4}, "sunlight_absorbed_by_an_opaque_piece_percent": 41, "daylight_through_a_10_nm_film_percent": 27, "width_of_hyperbolic_range_eV": 0.0, "absorption_of_a_small_sphere_in_water_um2_per_um3": {"400 to 700 nm": 19, "700 to 1350 nm": 5.7}, "mean_interband_ε2_from_800_to_2500_nm": 37}, "ground_state": {"method": "r²SCAN", "program": "dft", "energy_above_hull_meV_per_atom": 102, "magnetic_order": "antiferromagnetic"}, "notes_on_the_results": {"notes": ["The free electrons' plasma energy is 2.54 eV (2.4 across c and 2.7 along c). The plasmon is given for light polarised along c, where the crystal conducts best. That polarisation's ε₁ first rises through zero at 4.19 eV, but with an ε₂ of 4.8 that is too damped to count as a plasmon. With such a loss a zero counts only if its width is under a fifth of its energy, and this one's width is 2.29 eV. The lowest zero that is sharp, or has little loss, is the plasmon at 7.46 eV. By axis, the lowest plasmons are: none under 8 eV (a zero at 1.26 eV is too damped) across c and 7.46 eV (a zero at 4.19 eV is too damped) along c.", "For light polarised along c, the ε₂ of the transitions between bands is already over 1 at 0.3 eV, the lowest energy that is looked at, so no onset is given. A clear window, in which it stays under 1 just above the plasmon, is looked for only where the plasmon lies under 5 eV.", "At 633 nm, depending on the polarisation, it reflects 56% across c and 59% along c, a contrast of 3 points.", "The absorption of a small sphere of it in water has no strong, clear peak between 0.5 and 5 eV, but rises to 73 μm² per μm³ by 5 eV. The sphere's plasmon needs ε₁ near −3.5 and a small ε₂.", "From 4.19 eV to 4.67 eV, ε₁ is negative for one polarisation and positive for another, and that is the widest of several such stretches. But to count as hyperbolic it has to be larger in size than ε₂ in both, and no such range is 0.05 eV wide. Within that stretch it comes nearest at 4.52 eV, where ε is −2.5 + 7.6i across c and 0.84 + 5.8i along c.", "The remaining notes are on the crystal's structure and ground state.", "DFT often gives a metal weak moments that the real one lacks, so this one's may not be real."]}, "run_times": {"this_property": ["r²SCAN single point with independent-particle optics (10 atoms, 486 k-points, 161 bands, k·p interpolation between the k-points, spin-polarised): 46 s on 16 vCPUs (AMD EPYC)."]}}